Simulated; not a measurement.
{"formula": "Y2O2S", "space_group": "P-3m1", "property": "point defect", "of": {"defect": "S on O's site"}, "method": {"name": "r²SCAN supercell at one k-point, searched from several starting structures in PBEsol, corrected for its size, and set against HSE06's band edges", "program": "VASP 6.6.1, with our DFT code for the band edges and the permittivity, and pydefect 0.10.1 for the correction", "known_error": "This sort of defect wasn't checked systematically, but donors' levels deeper than 0.1 eV were 0.4 eV from measured ones on average, and anion vacancies' 0.6 eV, and localised holes were up to 0.8 eV too deep; formation energies were 0.5 eV off for Schottky and Frenkel pairs, nearly all in halides, and a like calculation of neutral oxygen vacancies was 0.8 eV off."}, "notes": ["Charges from +2 to −2 were calculated, in a supercell of 60 atoms whose images lie 10.1 Å apart. There, at one mean-value k-point, away from Γ, VASP relaxed 16 defect structures with PBEsol, and then, with r²SCAN, the best at each charge that the defect held. A relaxation stops, often at its first step in the second functional, once it is predicted to gain under 4 meV more in the first or 8 meV in the second, and that gain is counted. One that runs out of steps may have up to 50 meV left. The size correction (after Kumagai and Oba) uses a static permittivity of 13.1 to 13.6 by axis.", "O₂ is taken as no richer than at 1000 K and 1 bar, and all else is at 0 K.", "The remaining notes are on the crystal's structure and ground state.", "The gap in r²SCAN is typically 20 to 30% too narrow, by our tests."], "caution": "Some of these results are doubtful; see the notes after them.", "structure": {"cell": {"a": 3.792, "c": 6.6}, "sites": [["Y", "2d", "1/3", "2/3", 0.2831], ["O", "2d", "1/3", "2/3", 0.6292], ["S", "1a", 0, 0, 0]], "relaxed_in": "r²SCAN", "starting_structure": "a calculated one from the Materials Project"}, "values": {"host_band_gap_eV": 4.14, "stable_charges": [1, 0, -1], "transition_levels": [{"charges": "+1/0", "above_valence_band_eV": 0.59, "below_conduction_band_eV": 3.55, "kind": "hole localised at the defect"}, {"charges": "0/-1", "above_valence_band_eV": 4.0, "below_conduction_band_eV": 0.14}], "formation_energy_with_fermi_level_at_valence_band_top_eV": {"+2": 1.13, "+1": 1.13, "0": 1.72, "-1": 5.72, "-2": 9.96}, "formation_energy_with_fermi_level_in_mid_gap_eV": 1.72, "growth_for_these_energies": {"favours_the_defect": "most", "chemical_potentials_from_elements_at_0_K_eV": {"S": 0.0, "O": -2.77}, "in_equilibrium_with": ["solid Y₂S₃ (structure by analogy)"]}, "opposite_growth": {"chemical_potentials_from_elements_at_0_K_eV": {"S": -0.47, "O": -2.25}, "in_equilibrium_with": ["solid Y₂O₃ from the Materials Project"], "adds_to_formation_energy_eV": 0.99}, "unpaired_electrons": {"+1": 1, "0": 0, "-1": 1}}, "ground_state": {"method": "r²SCAN", "program": "our DFT code", "energy_above_hull_meV_per_atom": 0, "magnetic_order": "none"}, "notes_on_the_results": {"notes": ["Aligned by the mean electrostatic potential, HSE06's valence-band top lies 0.45 eV below r²SCAN's, and its conduction-band bottom 0.27 eV above r²SCAN's, whose gap is 3.42 eV with the supercell's settings. Unless it is said below, a deep level stays put while those edges move, so its depth changes by that edge's shift.", "At the level (+1/0) the hole is localised on a pair of S that were 3.26 Å apart. Its energy is taken from the orbital that it empties, in the distorted cell with that orbital filled, since r²SCAN would spread it out, and moves with the valence-band top from r²SCAN to HSE06. In our tests holes that spread this far over their neighbours came out 0.2 to 0.3 eV too deep in a cell of the usual size.", "At a charge of 0, it has 4 Y at 2.51 to 2.55 Å and 3 O at 2.91 Å, where O had 4 Y at 2.27 Å and 3 O at 2.78 Å. At a charge of −1, with one unpaired electron and 53% of the atoms' spin on three Y, it has 4 Y at 2.51 to 2.55 Å and 3 O at 2.87 to 2.93 Å, where O had 4 Y at 2.27 Å and 3 O at 2.78 Å. At a charge of +1 the defect has the localised hole. It is shared by two S, which close from 3.26 to 2.93 Å and hold 34% and 25% of its orbital.", "At a charge of +2 it or the atoms near it can rearrange, but the best such structure that was found misses being stable by 0.00 eV where it comes nearest: it has 1 O at 1.73 Å, where O had 4 Y at 2.27 Å (of which 4 Y are now 2.47 to 2.68 Å away), and lies 0.3 Å off the site, and one O atom has moved 0.7 Å towards the defect's site.", "The following capture's numbers are only for information, and aren't settled, since the carrier is loosely trapped, and in GaN such a one's emission came out 0.8 eV too low. At a charge of +1 the defect can capture an electron from the conduction-band bottom, which frees 3.55 eV. The atoms then move, by 2.6 amu^½ Å in mass-weighted distance, and give 0.79 eV to phonons, so the emission peaks at 2.76 eV. Of that relaxation, 0.26 eV is the correction for the cell's size, mostly for the ions' polarisation beyond it. The motion and its forces are only those within the cell. By the forces that set off that motion, the phonons' mean energy is 39 meV, and so the Huang–Rhys factor is 20. That makes the band 0.41 eV wide at half its height in the cold, and 0.52 eV at 300 K. The two states' parabolas cross 2.4 eV up, which is the classical barrier to capture without light. Any error in HSE06's gap passes into these energies.", "At a charge of −2, where it isn't stable, the last carriers may be the band's own, which only so small a cell holds near the defect. The level (0/−1) lies inside r²SCAN's own conduction band, and would leave the gap if it moved with that edge to HSE06's. An electron that might trap itself beside it wasn't sought. Only the nearest neighbours are listed, so longer bonds may be left out. HSE06 often makes so wide a gap too narrow, by a few tenths of an eV or, in the widest, by over 2 eV, so levels may lie further from one edge or both than is given, and one just inside the true gap may be missed. The edges' error also passes into the formation energies of charged states, and of those with a shallow or localised carrier."]}, "run_times": {"this_property": ["Our DFT code, r²SCAN single point (5 atoms, 144 k-points): 5 s on 4 vCPUs (Intel Xeon).", "Our DFT code, HSE06 single point with band energies (5 atoms, 75 k-points, bands at 3 k-points): 10 s on 16 vCPUs (AMD EPYC).", "Our DFT code, r²SCAN single point with band energies (5 atoms, 288 k-points, bands at 4 k-points): 6 s on 4 vCPUs (AMD EPYC).", "Our DFT code, r²SCAN DFPT Γ-point phonons, permittivity and Born charges with their ground state (5 atoms, 144 k-points, further k-points of its own for the field's response): 19 s on 4 vCPUs (AMD EPYC).", "pydefect, finite-size charge corrections, 24 runs: 2 to 6 s each on 4 vCPUs (Intel Xeon), summing to 67 s.", "Its runs, timed or not, include those on the perfect crystal, and any on an element, but not those behind its hull of competing phases."]}}